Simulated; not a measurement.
{"formula": "KCrH4", "space_group": "P-1", "property": "relaxed structure and formation energy", "method": {"name": "r²SCAN", "program": "dft", "known_error": "On compounds other than oxides and halides in our tests, it missed measured formation enthalpies by 0.06 eV per atom and volumes by 1.6% on average. Its competing phases and elements may have used any of our builds. Put on one zero, their energies agreed within 0.13 meV per atom in nine of ten, but about one magnetic run in fifty ended in another state."}, "notes": ["A learned potential took the relaxation's first steps, and DFT finished it. No distortion of lower symmetry was looked for, except any that an order of spins or orbitals brings, so the crystal may be unstable against one.", "The hull is built from a list of measured and predicted phases of these elements, in the same method. Most of those were relaxed by a learned potential and then loosely by DFT, which in a few left the potential's cell as it was.", "In our tests the cohesive energies of 22 transition metals missed by 0.4 eV per atom on average, and a compound carries its elements' errors in proportion.", "The formation energy leaves out zero-point energy, which matters with so much hydrogen.", "A label such as H1 counts that element's sites, in the structure's order.", "The formation energy is relative to bcc K, antiferromagnetic bcc Cr and H₂ molecules.", "Our list of phases has no other structure of this formula, so none was compared.", "Its gap is called direct or indirect in the zone of the magnetic cell, which is twice as large as the crystal's primitive cell and folds its bands.", "r²SCAN can choose the wrong magnetic order, or give one to a crystal that really has none."], "caution": "Some of these results are doubtful; see the notes after them.", "values": {"formation_energy_eV_per_atom": -0.18, "energy_above_hull_meV_per_atom": 9, "cohesive_energy_eV_per_atom": 2.46, "band_gap_eV": 2.92, "gap_is_direct": false, "least_direct_gap_eV": 2.97, "density_g_per_cm3": 2.03, "volume_Å3_per_atom": 12.97, "magnetic_order": "antiferromagnetic", "kind_of_order_is_decided_in_this_method": true, "net_moment_μB_per_formula_unit": 0.0, "dimensions_of_bonding": 3, "is_polar": false, "nearest_neighbours_Å": {"Cr–H": 1.67, "K–H": 2.74}, "neighbours": {"K": "10 H at 2.74 to 3.07 Å", "Cr": "6 H (2 at 1.67, 2 at 1.74 and 2 at 1.79 Å) [CrH₆ octahedron, angles 84 to 97°]", "H1": "2 Cr at 1.74 and 1.79 Å (96° apart) and 2 K at 2.74 and 2.79 Å", "H2": "1 Cr at 1.67 Å and 3 K (1 at 2.75, 1 at 2.76 and 1 at 2.88 Å)", "H3": "2 Cr at 1.74 and 1.79 Å (95° apart) and 2 K at 2.81 and 3.07 Å", "H4": "1 Cr at 1.67 Å and 3 K (1 at 2.78, 1 at 2.90 and 1 at 2.92 Å)"}, "shortest_distances_of_other_pairs_Å": {"Cr–Cr": 2.59, "K–K": 3.49, "K–Cr": 3.5}, "lowest_mixture_of_other_formulas": [{"formula": "KCr2H6", "space_group": "P-4m2", "share_of_atoms": 0.5, "formation_energy_eV_per_atom": -0.147, "structure_is_from": "our own calculations"}, {"formula": "K2CrH5", "space_group": "P4/mmm", "share_of_atoms": 0.444, "formation_energy_eV_per_atom": -0.261, "structure_is_from": "Alexandria"}, {"formula": "H2", "share_of_atoms": 0.056}], "energy_above_that_mixture_meV_per_atom": 9}, "structure": {"cell": {"a": 4.642, "b": 6.044, "c": 6.322, "alpha": 111.59, "beta": 100.15, "gamma": 101.32}, "sites": [["K", "2i", 0.1572, 0.1776, 0.3621], ["Cr", "2i", 0.2961, 0.5865, 0.0931], ["H", "2i", 0.0047, 0.2979, 0.9789], ["H", "2i", 0.245, 0.6408, 0.3612], ["H", "2i", 0.4155, 0.5369, 0.8294], ["H", "2i", 0.4694, 0.1253, 0.7762]], "relaxed_in": "r²SCAN", "before_relaxation": {"source": "a calculated one from the Alexandria database", "space_group": "C2/m", "cell": {"a": 10.816, "b": 5.853, "c": 4.541, "beta": 98.94}, "sites": [["K", "4i", 0.1849, 0, 0.2096], ["Cr", "4i", 0.4773, 0, 0.742], ["H", "4g", 0, 0.2811, 0], ["H", "4i", 0.3262, 0, 0.7656], ["H", "8j", 0.0826, 0.3302, 0.5752]]}}, "notes_on_the_results": {"notes": ["The crystal's relaxation began in space group C2/m with 12 atoms in the primitive cell, and didn't keep that symmetry.", "Through its 6 H, Cr shares edges with 2 Cr. That count leaves out K.", "Against the structure on which the magnetic orders were first compared, the lowest one's relaxation strains the crystal by up to 11.6% and shifts atoms by up to 0.48 Å.", "Without a U, the gap in r²SCAN of a compound with moments on an open d shell can be several times too narrow."]}, "run_times": {"relaxation_and_ground_state": ["The learned potential PET-OMat, first guess at the structure, which DFT may not use (12 atoms): 8 s on 4 vCPUs (AMD EPYC).", "r²SCAN single point, 2 runs (12 atoms): 14 s (240 k-points, light settings) and 16 s (60 k-points, spin-polarised) on 4 vCPUs (Intel Xeon).", "r²SCAN single point, 47 runs (spin-polarised): from 6 s (12 atoms, 240 k-points, light settings) to 31 s (24 atoms, 144 k-points) on 16 vCPUs, summing to 10 min.", "r²SCAN relaxation, 14 runs (spin-polarised): from 6 s (24 atoms, 36 k-points, 2 steps) to 52 s (24 atoms, 72 k-points, 11 steps) on 16 vCPUs (Intel Xeon), summing to 4.9 min.", "r²SCAN single point with band energies, 3 runs (24 atoms, 140 k-points, spin-polarised): from 18 s (bands at 15 k-points) to 33 s (bands at 46 k-points) on 16 vCPUs (Intel Xeon), summing to 81 s.", "Together these used 4.5 vCPU-hours."]}}